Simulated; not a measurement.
{"formula": "Pu2O3", "space_group": "P-3m1", "property": "relaxed structure and formation energy", "method": {"name": "r²SCAN+U (U = 1 eV on Pu)", "program": "dft", "known_error": "On 18 oxides and halides of Np and Pu in our tests, each left out of the fit of its elements' energies, it missed measured formation enthalpies by 0.04 eV per atom on average, but, partly against estimated enthalpies, it put some halides 0.05 to 0.27 too low."}, "notes": ["A learned potential took the relaxation's first steps, and DFT finished it. No distortion of lower symmetry was looked for, except any that an order of spins or orbitals brings, so the crystal may be unstable against one.", "The values with spin–orbit coupling rest on a further run, with no atom moved and the spins started along c. All the others leave it out.", "The hull is built from a list of measured and predicted phases of these elements, in the same method. Most of those were relaxed by a learned potential and then loosely by DFT, which in a few left the potential's cell as it was.", "The energies of the metals with a U, and of O₂, F₂ and Cl₂, each have a shift that is fitted to measured formation enthalpies.", "The density takes Pu's mass number as 244.", "A label such as O1 counts that element's sites, in the structure's order.", "The formation energy is relative to Pu's fitted energy and O₂'s fitted energy.", "A real form can lie above another if it is made at high pressure or temperature. DFT can also misrank two forms, as r²SCAN puts rutile above anatase, and hcp Co above bcc.", "The moments on plutonium are the spins alone, without the orbital moment, which opposes the spin and is usually as large or larger. The real moments on plutonium, and their order, may be quite different, or they may vanish. With five 5f electrons plutonium's real moment is about 1 μB at most, and with six it is zero, so a larger spin here doesn't mean a larger real moment.", "Plutonium has no stable isotope, so this crystal is radioactive.", "Its gap is called direct or indirect in the zone of the magnetic cell, which is twice as large as the crystal's primitive cell and folds its bands.", "The formation energy isn't corrected for spin–orbit coupling.", "In our tests on NpO₂ and PuO₂, the gap in r²SCAN+U was 0.9 to 1.4 eV too narrow (against the measured gaps in McCleskey et al., J. Appl. Phys. 113, 013515, 2013).", "With spin–orbit coupling a gap in r²SCAN+U is usually too narrow, so it needn't be nearer the real one than the gap without.", "r²SCAN+U can choose the wrong magnetic order, or give one to a crystal that really has none."], "caution": "Some of these results are doubtful; see the notes after them.", "values": {"formation_energy_eV_per_atom": -3.466, "energy_above_hull_meV_per_atom": 45, "band_gap_eV": 1.38, "gap_is_direct": false, "least_direct_gap_eV": 1.42, "density_g_per_cm3": 11.77, "volume_Å3_per_atom": 15.13, "magnetic_order": "antiferromagnetic", "kind_of_order_is_decided_in_this_method": true, "net_moment_μB_per_formula_unit": 0.0, "band_gap_with_spin_orbit_eV": 1.21, "dimensions_of_bonding": 3, "is_polar": false, "nearest_neighbours_Å": {"Pu–O": 2.32}, "neighbours": {"Pu": "7 O (3 at 2.32, 1 at 2.39 and 3 at 2.64 Å)", "O1": "6 Pu at 2.64 Å", "O2": "4 Pu (3 at 2.32 and 1 at 2.39 Å)"}, "shortest_distances_of_other_pairs_Å": {"Pu–Pu": 3.62}, "lowest_mixture_of_other_formulas": [{"formula": "Pu7O12", "space_group": "R-3", "share_of_atoms": 0.76, "formation_energy_eV_per_atom": -3.557, "structure_is_by_analogy": true}, {"formula": "PuO", "space_group": "R-3m", "share_of_atoms": 0.24, "formation_energy_eV_per_atom": -2.841, "structure_is_from": "the Materials Project"}], "energy_above_that_mixture_meV_per_atom": -80}, "measured": ["Measured at an unlisted temperature: a = 3.838 Å and c = 5.918 Å (McCart et al., Journal of Chemical Physics 74, 5263, 1981; COD 1530380). The relaxed volume is 0.1% larger. In the measured cell, the relaxed fractional coordinates put every atom within 0.03 Å of its measured place.", "The measured enthalpy of formation is −3.433 eV per atom, at 298 K, by thermodynamic assessment, taken here to be of the form with space group P-3m1 (assessed by Guéneau et al., Journal of Nuclear Materials, 2008).", "The measured magnetic order is antiferromagnetic, at low temperature (quoted by Le et al., arXiv:1011.2160, 2010).", "The measured ordered moment of its Pu atoms is 0.6 μB, below 19 K, by neutron diffraction, on a polycrystal (Wulff and Lander, The Journal of Chemical Physics, 1988). In Pu the orbital moment opposes the spin and is often the larger, so the measured moment can't be compared with a calculated spin, and any nearness of the two is chance.", "The measured Néel temperature is 19 K (quoted by Wulff and Lander, The Journal of Chemical Physics, 1988).", "The measured direction of the moments is along c, below 19 K, by neutron diffraction, on a polycrystal (Wulff and Lander, The Journal of Chemical Physics, 1988).", "The measured melting point is 2358 ± 25 K, by thermal analysis (quoted by Guéneau et al., Journal of Nuclear Materials, 2008).", "The measured standard entropy is 32.6 J/(K·mol of atoms), at 298 K (assessed by Konings et al., Journal of Physical and Chemical Reference Data, 2014).", "A measured enthalpy of formation is usually for about 298 K, and from the elements in their standard states. It includes zero-point motion and the heat that the compound and its elements take up from 0 K, which a calculated formation energy leaves out.", "A real order can be non-collinear, or repeat over a longer distance than any of the few arrangements that are calculated.", "An ordered moment that is measured by neutrons includes the orbital part, and in an antiferromagnet is lowered by zero-point fluctuations of the spins, while a calculated one is the spin within a sphere.", "Measured: density 11.2 g/cm³ (hexagonal, theoretical (fully dense)).", "Measured: density 11.47 g/cm³ (β, hexagonal).", "Measured: density 11.47 g/cm³ (β, theoretical (X-ray) density).", "Measured: formation enthalpy -402.7 kcal/mol (hexagonal, integrated partial molar heats, corrected to 298 K, solution calorimetry of oxygen).", "Measured: formation enthalpy -1715.4 kJ/mol, or -3.5558 eV/atom (beta).", "Measured: volume 15.10 Å³/atom (diffraction).", "Measured: volume 15.21 Å³/atom (diffraction)."], "structure": {"cell": {"a": 3.84, "c": 5.921}, "sites": [["Pu", "2d", "1/3", "2/3", 0.2419], ["O", "1a", 0, 0, 0], ["O", "2d", "1/3", "2/3", 0.6452]], "relaxed_in": "r²SCAN+U (U = 1 eV on Pu)", "before_relaxation": {"source": "a measured one from the Crystallography Open Database", "space_group": "P-3m1", "cell": {"a": 3.838, "c": 5.918}, "sites": [["Pu", "2d", "1/3", "2/3", 0.2422], ["O", "1a", 0, 0, 0], ["O", "2d", "1/3", "2/3", 0.6488]]}}, "notes_on_the_results": {"notes": ["Through its 7 O, Pu shares edges with 12 Pu, and corners with 3 Pu.", "The crystal lies 45 meV per atom above another structure of this formula, one from the Materials Project in space group Ia-3. That structure has a formation energy of −3.512 eV per atom and 16.9 Å³ per atom, and is listed with 40 atoms in its primitive cell. On its own mesh of k-points, that structure's gap is 0.6 eV in r²SCAN+U (a full calculation may find another magnetic order, and a gap that differs by about 1 eV). The Materials Project or the COD lists a sample in that space group.", "The relaxed crystal is itself among the listed phases, one from the Materials Project, and the Materials Project or the COD lists a sample in its space group.", "An order of the f orbitals shifts atoms by up to 0.04 Å, which is averaged out in the structure that is given. Before that averaging, Pu has 7 O at 2.29 to 2.69 Å.", "Occupations of the f shells' natural orbitals, out of 1 for each spin, with U = 1 eV on Pu: Pu, majority 0.99 × 3, 0.98, 0.97, 0.10, 0.05 and minority 0.06, 0.03 × 2, 0.02 × 4. These 5f orbitals are found without spin–orbit coupling, which would mix them, so the real states are combinations of them.", "The electrons with a U may settle in several states, and this is the lowest that a search found in this cell. The orbitals with a U have less symmetry than the starting structure, and the atoms were free to follow."]}, "run_times": {"relaxation_and_ground_state": ["r²SCAN+U single point, 20 runs (spin-polarised): from 14 s (5 atoms, 144 k-points) to 74 s (10 atoms, 72 k-points, light settings) on 4 vCPUs (AMD EPYC), summing to 13 min.", "r²SCAN+U search for the lowest filling of the orbitals, 3 runs (spin-polarised, light settings): from 14 s (10 atoms, 16 k-points) to 73 s (5 atoms, 36 k-points) on 4 vCPUs (AMD EPYC), summing to 1.8 min.", "r²SCAN+U relaxation, 2 runs (5 atoms, spin-polarised): 5.0 min (120 k-points, 11 steps) and 5.7 min (288 k-points, 8 steps) on 4 vCPUs (AMD EPYC).", "r²SCAN+U relaxation, 3 runs (spin-polarised): from 2.1 min (5 atoms, 256 k-points, 9 steps) to 3.1 min (10 atoms, 240 k-points, 6 steps) on 16 vCPUs (AMD EPYC), summing to 8.2 min.", "r²SCAN+U single point with band energies, 2 runs (10 atoms, 240 k-points, spin-polarised): 40 s (bands at 42 k-points) and 53 s (bands at 137 k-points) on 16 vCPUs (AMD EPYC).", "r²SCAN+U single point with band energies (10 atoms, 42 k-points, bands at 11 k-points, spin-polarised): 41 s on 4 vCPUs (AMD EPYC).", "r²SCAN+U+SOC single point with band energies, 2 runs (10 atoms, 42 k-points): 86 s (bands at 11 k-points) and 9.1 min (with a search for the band edges over many further k-points) on 16 vCPUs (AMD EPYC).", "Together these used 7.1 vCPU-hours."]}}